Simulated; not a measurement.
{"material": "Ho on CdTe(110)", "family": "semiconductors under one contact", "design": {"semiconductor": "CdTe", "face": "(110)", "contact": "Ho"}, "name": "Ho on CdTe(110)", "semiconductor": "CdTe", "semiconductor_face": "(110)", "contact": "Ho", "contact_structure": "hcp", "contact_space_group": "P6_3/mmc", "spin": "none, so any magnetic order is left out", "terminating_element": null, "segregated_element": null, "method": "Periodic cells of alternating semiconductor and contact, each with two interfaces and its own orientation of the contact, which takes the strain. The learned potential PET-MAD chose each cell's endings and arrangement. Our DFT code then relaxed all but the semiconductor's middle in r²SCAN (PAW, 480 eV). A barrier joins r²SCAN's Fermi level to the bulk's HSE06 band edges through the electrostatic potential in that middle, with spin–orbit coupling in the valence edge. It and the interface energy are means of the cell's two interfaces. The interface energy is against the bulk semiconductor and the strained contact, whose strain energy is the learned potential's, at the chemical potentials given, which are in the middle of any range that is left free, and against the pure element for any added atoms. That with no reservoir has each cell at the potentials that favour it least, of those that the two crystals allow. A relaxation has settled once its forces are under 0.12 eV/Å and the next step promises under 0.03 eV, or once they are under 0.35 eV/Å and two steps have gained under 0.03 eV.", "check_against_measurements": {"summary": "The calculated electron barriers were compared with 84 published values, for cleanly laid metals and a few silicides on 16 semiconductors, and their difference between two semiconductors under one contact was 0.42 eV off (root mean square), or 0.38 eV without two partly finished cases. Diamond, SiC, GaN and ZnO were then set aside, as their barriers had been 0.6 to 1.2 eV off in separate checks of changing the contact, and on the other eleven it was 0.30 eV off, against 0.58 eV for predicting none, with barriers that were 0.16 eV too low on average, and nearly 0.4 eV on ZnS, ZnTe and CdTe. The difference between two contacts on one III–V crystal was worse than predicting none, and so was that between two nitrides or other such compounds on Si or Ge. On Ge, counting a later comparison, six of the seven contacts that were calculated under 0.35 eV measure 0.49 to 0.60. The ordered alloys, InAs, GaSb, AlSb, AlP, BP, BAs, BeTe, CdSe, the polar faces of CdS, compound contacts on any of these but Si and Ge, hole barriers, interface energies and the effect of changing the face are unchecked.", "properties": {"electron barrier": {"bar": "missed, with an error in a change of 0.42 eV, against a bar of 0.40 and 1.50 for predicting no change, once two partly finished cases are counted", "least_change_taken_as_resolved": "0.45 eV"}}, "failed": {"a barrier's change between two contacts on one III–V crystal": "an error in a change of 0.22 eV, against a bar of 0.40 and 0.17 for predicting no change", "a barrier's change between two nitrides or other such compounds on Si or Ge": "an error in a change of 0.36 eV, against a bar of 0.40 and 0.26 for predicting no change"}}, "known_limit": "Where our DFT code holds a lanthanide's 4f shell in the core, it uses pslibrary's PAW files with an added f projector. That projector was set by agreement with VASP, so a repeat in VASP isn't wholly independent.", "notes": ["the 4f electrons of Ho are held in the core, as for a trivalent atom", "every interface is clean and at 0 K; the search lets the outer 3 to 4 Å of each crystal mix, which for a reactive metal can take up most or all of the contact, as that may be only 11 Å thick", "the search is short and can miss the lowest arrangement, and the barriers have no image lowering or band bending", "the k-mesh is shifted to leave out the zone's centre, so states at a band's very edge aren't sampled; a negative barrier means that the Fermi level lies in the band, and its size is rough", "VASP supplied the band edges' small steps from the k-mesh to the true extrema, and the spin–orbit shift", "the learned potential was given Y in place of Ho"], "caution": "Some of these results are doubtful; see the notes after them.", "electron_barrier_eV": -0.17, "hole_barrier_eV": 1.42, "hse06_band_gap_eV": 1.24, "interface_energy_J_per_m2": -2.01, "interface_energy_with_no_reservoir_J_per_m2": -1.66, "values_are": "means over the cells", "cells_without_a_result": 0, "barrier_standard_error_eV": 0.1, "barrier_standard_error_is": "from the 0.14 eV by which such a contact's cells usually scatter", "chemical_potentials_against_the_elements_eV": {"Cd": -0.57, "Te": -0.57, "Ho": 0.0}, "cells": [{"contact_face": "(10-10)", "contact_strains_percent": [5.0, -3.7], "area_angstrom2": 60.9, "formula": "Cd23Ho27Te29", "electron_barrier_eV": -0.24, "hole_barrier_eV": 1.49, "interface_energy_J_per_m2": -2.2, "rough_electron_barriers_at_the_semiconductors_upper_and_lower_faces_from_the_field_in_its_middle_eV": [-0.34, -0.15], "k_mesh": [4, 4, 1], "largest_force_eV_per_angstrom": 0.045, "relaxation_settled": true, "thickest_mixed_layer_angstrom": 4.8, "contact_atoms": 27, "contact_atoms_over_3.6_angstrom_from_the_semiconductors": 6, "structure_from_the_learned_potential": {"lattice_angstrom": [[0.0, 6.561, 0.0], [-9.278, 0.0, 0.0], [2.973, -0.67, 42.412]], "species": ["Ho", "Ho", "Ho", "Te", "Cd", "Te", "Te", "Ho", "Ho", "Ho", "Te", "Te", "Ho", "Ho", "Te", "Cd", "Cd", "Te", "Te", "Cd", "Te", "Te", "Cd", "Cd", "Te", "Te", "Cd", "Cd", "Te", "Te", "Cd", "Cd", "Te", "Te", "Cd", "Cd", "Te", "Te", "Cd", "Cd", "Te", "Te", "Cd", "Cd", "Te", "Te", "Cd", "Cd", "Cd", "Te", "Te", "Cd", "Cd", "Ho", "Te", "Cd", "Ho", "Te", "Te", "Ho", "Ho", "Te", "Cd", "Te", "Ho", "Ho", "Ho", "Ho", "Ho", "Ho", "Ho", "Ho", "Ho", "Ho", "Ho", "Ho", "Ho", "Ho", "Ho"], "cartesian_positions_angstrom": [[-8.374, -0.065, -18.094], [-2.227, 4.22, -17.994], [-5.143, 1.839, -17.868], [-7.195, 3.887, -16.753], [-1.674, 1.094, -16.575], [-6.484, 0.536, -15.113], [-2.789, 3.858, -14.931], [-9.339, 5.335, -14.916], [-5.731, 3.666, -14.073], [-3.56, 0.466, -14.091], [-0.964, 0.625, -12.696], [-8.197, 3.926, -12.442], [-7.275, 0.461, -12.126], [-1.918, 3.703, -11.936], [-4.59, 5.379, -11.674], [-4.702, 2.215, -11.408], [-1.19, 5.7, -9.701], [-2.41, 1.981, -9.372], [-6.895, 1.631, -9.394], [-4.566, 0.144, -8.833], [-4.627, 4.809, -6.867], [0.033, 5.073, -7.061], [-2.173, 3.351, -6.852], [-7.072, 3.289, -6.944], [-2.32, 1.64, -4.639], [-6.959, 1.64, -4.639], [0.0, 0.0, -4.639], [-4.639, 0.0, -4.639], [0.0, 4.92, -2.32], [-4.639, 4.92, -2.32], [-6.959, 3.28, -2.32], [-2.32, 3.28, -2.32], [-6.959, 1.64, 0.0], [-2.32, 1.64, 0.0], [-4.639, 0.0, 0.0], [0.0, 0.0, 0.0], [-4.639, 4.92, 2.32], [0.0, 4.92, 2.32], [-2.32, 3.28, 2.32], [-6.959, 3.28, 2.32], [-2.32, 1.64, 4.639], [-6.959, 1.64, 4.639], [0.0, 0.0, 4.639], [-4.639, 0.0, 4.639], [0.003, 4.962, 7.021], [-4.646, 4.841, 6.882], [-7.018, 3.265, 6.928], [-2.25, 3.296, 6.906], [-4.647, -0.042, 9.033], [-2.71, 1.96, 9.493], [-6.922, 1.747, 9.35], [-8.913, 5.788, 9.757], [-8.362, 3.238, 11.401], [-4.83, 2.328, 11.625], [-5.426, 5.312, 11.585], [-1.07, 1.207, 11.645], [-8.212, -0.577, 12.758], [-1.924, 5.037, 12.683], [-6.646, 1.572, 14.025], [-9.444, 2.894, 14.388], [-4.46, 5.956, 14.482], [-3.238, 2.392, 14.625], [-1.245, -0.099, 15.014], [-7.111, 4.728, 15.465], [-5.487, 2.48, 16.802], [-8.378, 0.464, 16.938], [-2.42, 4.396, 17.033], [-2.368, 1.165, 17.693], [-8.609, 3.62, 18.035], [-5.366, 5.724, 18.076], [-6.958, 1.361, 20.024], [-3.893, 3.398, 20.041], [-0.833, 5.754, 20.061], [-0.8, 2.472, 21.144], [-6.975, 4.61, 21.122], [-3.847, 0.18, 21.246], [-8.543, 0.231, 23.013], [-5.555, 2.402, 23.108], [-2.352, 4.503, 23.275]]}, "structure_relaxed_in_r2scan": {"lattice_angstrom": [[0.0, 6.561, 0.0], [-9.278, 0.0, 0.0], [3.038, -0.676, 42.202]], "species": ["Ho", "Ho", "Ho", "Te", "Cd", "Te", "Te", "Ho", "Ho", "Ho", "Te", "Te", "Ho", "Ho", "Te", "Cd", "Cd", "Te", "Te", "Cd", "Te", "Te", "Cd", "Cd", "Te", "Te", "Cd", "Cd", "Te", "Te", "Cd", "Cd", "Te", "Te", "Cd", "Cd", "Te", "Te", "Cd", "Cd", "Te", "Te", "Cd", "Cd", "Te", "Te", "Cd", "Cd", "Cd", "Te", "Te", "Cd", "Cd", "Ho", "Te", "Cd", "Ho", "Te", "Te", "Ho", "Ho", "Te", "Cd", "Te", "Ho", "Ho", "Ho", "Ho", "Ho", "Ho", "Ho", "Ho", "Ho", "Ho", "Ho", "Ho", "Ho", "Ho", "Ho"], "cartesian_positions_angstrom": [[-8.555, -0.126, -18.177], [-2.257, 4.224, -17.913], [-5.211, 1.902, -17.868], [-7.236, 3.98, -16.726], [-1.719, 1.042, -16.615], [-6.444, 0.648, -15.08], [-2.741, 3.891, -14.849], [-9.323, 5.4, -14.883], [-5.704, 3.633, -14.128], [-3.509, 0.402, -14.154], [-0.925, 0.727, -12.704], [-8.136, 3.996, -12.448], [-7.245, 0.481, -12.154], [-1.856, 3.644, -11.898], [-4.528, 5.372, -11.695], [-4.716, 2.217, -11.449], [-1.125, 5.656, -9.723], [-2.418, 1.94, -9.352], [-6.994, 1.539, -9.356], [-4.603, 0.129, -8.91], [-4.639, 4.825, -6.877], [0.047, 5.043, -7.016], [-2.187, 3.359, -6.88], [-7.06, 3.259, -7.001], [-2.32, 1.64, -4.639], [-6.959, 1.64, -4.639], [0.0, 0.0, -4.639], [-4.639, 0.0, -4.639], [0.0, 4.92, -2.32], [-4.639, 4.92, -2.32], [-6.959, 3.28, -2.32], [-2.32, 3.28, -2.32], [-6.959, 1.64, 0.0], [-2.32, 1.64, 0.0], [-4.639, 0.0, 0.0], [0.0, 0.0, 0.0], [-4.639, 4.92, 2.32], [0.0, 4.92, 2.32], [-2.32, 3.28, 2.32], [-6.959, 3.28, 2.32], [-2.32, 1.64, 4.639], [-6.959, 1.64, 4.639], [0.0, 0.0, 4.639], [-4.639, 0.0, 4.639], [-0.03, 4.992, 7.033], [-4.628, 4.856, 6.875], [-7.033, 3.324, 6.93], [-2.255, 3.264, 6.982], [-4.646, -0.039, 9.063], [-2.754, 1.973, 9.584], [-6.907, 1.759, 9.286], [-8.807, 5.779, 9.819], [-8.328, 3.215, 11.42], [-4.976, 2.4, 11.673], [-5.378, 5.385, 11.652], [-1.032, 1.136, 11.69], [-8.225, -0.672, 12.845], [-1.849, 4.904, 12.704], [-6.633, 1.487, 14.058], [-9.399, 2.784, 14.382], [-4.438, 5.917, 14.565], [-3.245, 2.363, 14.636], [-1.28, -0.103, 14.989], [-7.151, 4.712, 15.546], [-5.491, 2.493, 16.769], [-8.387, 0.486, 16.931], [-2.391, 4.367, 17.019], [-2.434, 1.137, 17.616], [-8.636, 3.591, 18.068], [-5.317, 5.712, 18.075], [-6.917, 1.342, 19.912], [-3.914, 3.356, 19.975], [-0.86, 5.845, 19.97], [-0.775, 2.555, 21.024], [-7.022, 4.56, 21.043], [-3.84, 0.167, 21.146], [-8.588, 0.279, 22.78], [-5.565, 2.361, 22.948], [-2.338, 4.52, 23.089]]}}, {"contact_face": "(0001)", "contact_strains_percent": [5.0, -3.5], "area_angstrom2": 91.3, "formula": "Cd37Ho46Te42", "electron_barrier_eV": -0.1, "hole_barrier_eV": 1.35, "interface_energy_J_per_m2": -1.82, "rough_electron_barriers_at_the_semiconductors_upper_and_lower_faces_from_the_field_in_its_middle_eV": [-0.19, -0.02], "depth_of_the_deepest_atom_whose_bonding_differs_from_the_bulks_angstrom": 4.6, "k_mesh": [4, 2, 1], "largest_force_eV_per_angstrom": 0.083, "relaxation_settled": true, "thickest_mixed_layer_angstrom": 7.3, "contact_atoms": 46, "contact_atoms_over_3.6_angstrom_from_the_semiconductors": 14, "structure_from_the_learned_potential": {"lattice_angstrom": [[0.0, 6.561, 0.0], [-13.917, 0.0, 0.0], [5.41, 0.388, 45.1]], "species": ["Te", "Ho", "Ho", "Ho", "Ho", "Ho", "Ho", "Ho", "Te", "Cd", "Cd", "Ho", "Cd", "Ho", "Te", "Ho", "Te", "Ho", "Te", "Te", "Te", "Te", "Ho", "Ho", "Ho", "Cd", "Cd", "Cd", "Te", "Cd", "Te", "Cd", "Te", "Cd", "Te", "Te", "Te", "Cd", "Cd", "Cd", "Te", "Te", "Te", "Cd", "Cd", "Cd", "Te", "Te", "Te", "Cd", "Cd", "Cd", "Te", "Te", "Te", "Cd", "Cd", "Cd", "Te", "Te", "Te", "Cd", "Cd", "Cd", "Te", "Te", "Te", "Cd", "Cd", "Cd", "Te", "Te", "Te", "Cd", "Cd", "Cd", "Cd", "Te", "Te", "Te", "Cd", "Cd", "Ho", "Ho", "Cd", "Te", "Cd", "Ho", "Cd", "Te", "Te", "Cd", "Ho", "Ho", "Ho", "Ho", "Ho", "Te", "Te", "Te", "Te", "Ho", "Ho", "Ho", "Ho", "Ho", "Ho", "Ho", "Ho", "Ho", "Ho", "Ho", "Ho", "Ho", "Ho", "Ho", "Ho", "Ho", "Ho", "Ho", "Ho", "Ho", "Ho", "Ho", "Ho"], "cartesian_positions_angstrom": [[-7.916, 6.13, -18.807], [-11.323, 6.416, -18.558], [-4.69, 6.543, -18.537], [-9.526, 3.422, -18.531], [-0.94, 6.392, -18.193], [-2.773, 3.194, -18.224], [-6.142, 3.422, -18.183], [-13.016, 3.091, -17.572], [-10.365, 1.648, -16.362], [-4.61, 1.661, -16.034], [-1.268, 4.615, -15.716], [-7.674, 0.16, -15.737], [-1.778, 1.163, -15.578], [-4.288, 5.055, -15.405], [-7.116, 3.568, -15.117], [-12.578, 6.524, -14.977], [-12.913, 3.271, -14.21], [-9.892, 3.335, -13.866], [-9.842, 6.404, -13.417], [-5.664, 0.251, -13.251], [-2.92, 3.446, -13.129], [-13.664, 0.043, -12.112], [-5.811, 3.137, -11.991], [-2.793, 6.464, -12.067], [-0.357, 3.223, -11.361], [-7.91, 5.311, -11.362], [-8.854, 2.533, -11.14], [-11.384, 5.861, -10.449], [-11.589, 2.981, -9.916], [-5.056, 5.456, -9.869], [-2.45, 1.78, -9.596], [-1.56, 5.473, -9.415], [-6.708, 1.719, -9.309], [-9.099, -0.005, -9.101], [-0.07, 4.95, -6.986], [-9.159, 4.853, -6.843], [-4.55, 4.996, -7.015], [-11.617, 3.37, -6.957], [-6.771, 3.299, -6.885], [-2.357, 3.199, -6.939], [-11.598, 1.64, -4.639], [-6.959, 1.64, -4.639], [-2.32, 1.64, -4.639], [-9.278, 0.0, -4.639], [-4.639, 0.0, -4.639], [0.0, 0.0, -4.639], [-9.278, 4.92, -2.32], [-4.639, 4.92, -2.32], [0.0, 4.92, -2.32], [-6.959, 3.28, -2.32], [-2.32, 3.28, -2.32], [-11.598, 3.28, -2.32], [-6.959, 1.64, 0.0], [-2.32, 1.64, 0.0], [-11.598, 1.64, 0.0], [-4.639, 0.0, 0.0], [0.0, 0.0, 0.0], [-9.278, 0.0, 0.0], [-4.639, 4.92, 2.32], [0.0, 4.92, 2.32], [-9.278, 4.92, 2.32], [-2.32, 3.28, 2.32], [-11.598, 3.28, 2.32], [-6.959, 3.28, 2.32], [-2.32, 1.64, 4.639], [-11.598, 1.64, 4.639], [-6.959, 1.64, 4.639], [0.0, 0.0, 4.639], [-9.278, 0.0, 4.639], [-4.639, 0.0, 4.639], [0.046, 5.031, 7.108], [-9.303, 5.0, 7.055], [-4.603, 4.815, 6.846], [-11.604, 3.333, 6.876], [-7.049, 3.324, 6.885], [-2.183, 3.321, 6.866], [-4.337, -0.004, 8.912], [-2.176, 1.758, 9.228], [-6.467, 1.878, 9.28], [-11.478, 1.842, 9.471], [-10.514, 5.42, 9.672], [-13.953, 6.116, 9.812], [-8.88, 1.476, 11.056], [-4.214, 2.384, 11.36], [-8.286, 5.004, 11.527], [-4.048, 5.601, 11.973], [-11.352, 4.202, 12.103], [-12.394, 1.112, 12.296], [-0.845, 5.713, 12.55], [-1.219, 2.644, 12.877], [-6.802, 2.678, 12.98], [-9.875, 6.216, 13.68], [-6.51, 6.282, 13.84], [-9.513, 3.045, 14.414], [-13.081, 4.279, 14.85], [-2.926, 4.297, 14.93], [-1.04, 0.843, 15.326], [-11.969, 1.279, 15.406], [-4.04, 1.074, 15.615], [-5.882, 4.326, 16.033], [-8.274, 0.839, 16.13], [-11.199, 5.659, 17.737], [-6.051, 2.115, 18.062], [-0.751, 5.377, 18.064], [-13.05, 2.363, 18.124], [-2.496, 2.332, 18.179], [-4.16, 5.62, 18.224], [-9.652, 2.423, 18.286], [-7.721, 5.395, 18.296], [-9.529, 0.223, 21.007], [-7.755, 3.427, 21.07], [-12.924, 0.235, 20.904], [-11.253, 3.623, 21.032], [-2.489, 0.22, 20.997], [-0.83, 3.501, 21.007], [-6.042, 0.184, 21.021], [-4.306, 3.407, 20.961], [-9.461, 2.343, 24.069], [-7.791, 5.557, 23.978], [-12.939, 2.435, 23.862], [-11.258, 5.693, 23.916], [-2.505, 2.207, 23.961], [-0.804, 5.543, 23.755], [-6.053, 2.417, 23.951], [-4.252, 5.584, 23.692]]}, "structure_relaxed_in_r2scan": {"lattice_angstrom": [[0.0, 6.561, 0.0], [-13.917, 0.0, 0.0], [5.43, 0.367, 44.753]], "species": ["Te", "Ho", "Ho", "Ho", "Ho", "Ho", "Ho", "Ho", "Te", "Cd", "Cd", "Ho", "Cd", "Ho", "Te", "Ho", "Te", "Ho", "Te", "Te", "Te", "Te", "Ho", "Ho", "Ho", "Cd", "Cd", "Cd", "Te", "Cd", "Te", "Cd", "Te", "Cd", "Te", "Te", "Te", "Cd", "Cd", "Cd", "Te", "Te", "Te", "Cd", "Cd", "Cd", "Te", "Te", "Te", "Cd", "Cd", "Cd", "Te", "Te", "Te", "Cd", "Cd", "Cd", "Te", "Te", "Te", "Cd", "Cd", "Cd", "Te", "Te", "Te", "Cd", "Cd", "Cd", "Te", "Te", "Te", "Cd", "Cd", "Cd", "Cd", "Te", "Te", "Te", "Cd", "Cd", "Ho", "Ho", "Cd", "Te", "Cd", "Ho", "Cd", "Te", "Te", "Cd", "Ho", "Ho", "Ho", "Ho", "Ho", "Te", "Te", "Te", "Te", "Ho", "Ho", "Ho", "Ho", "Ho", "Ho", "Ho", "Ho", "Ho", "Ho", "Ho", "Ho", "Ho", "Ho", "Ho", "Ho", "Ho", "Ho", "Ho", "Ho", "Ho", "Ho", "Ho", "Ho"], "cartesian_positions_angstrom": [[-7.87, 6.138, -18.674], [-11.412, 6.371, -18.474], [-4.651, 6.536, -18.496], [-9.601, 3.489, -18.401], [-0.993, 6.426, -18.163], [-2.783, 3.244, -18.234], [-6.141, 3.415, -18.126], [-13.061, 3.108, -17.504], [-10.393, 1.596, -16.342], [-4.539, 1.704, -16.05], [-1.283, 4.722, -15.685], [-7.672, 0.184, -15.709], [-1.686, 1.237, -15.584], [-4.318, 5.066, -15.444], [-7.149, 3.574, -15.102], [-12.554, 6.459, -14.98], [-12.924, 3.318, -14.171], [-9.935, 3.312, -13.9], [-9.829, 6.339, -13.43], [-5.636, 0.27, -13.245], [-2.968, 3.481, -13.13], [-13.685, 0.039, -12.113], [-5.876, 3.128, -12.059], [-2.781, 6.45, -12.028], [-0.363, 3.201, -11.369], [-7.876, 5.338, -11.286], [-8.887, 2.512, -11.156], [-11.354, 5.965, -10.457], [-11.584, 3.038, -9.955], [-4.965, 5.292, -9.913], [-2.429, 1.791, -9.564], [-1.734, 5.357, -9.412], [-6.684, 1.727, -9.34], [-9.099, 0.043, -9.045], [-0.059, 4.98, -6.999], [-9.159, 4.839, -6.823], [-4.534, 4.996, -7.003], [-11.629, 3.39, -6.998], [-6.76, 3.288, -6.931], [-2.32, 3.186, -6.971], [-11.598, 1.64, -4.639], [-6.959, 1.64, -4.639], [-2.32, 1.64, -4.639], [-9.278, 0.0, -4.639], [-4.639, 0.0, -4.639], [0.0, 0.0, -4.639], [-9.278, 4.92, -2.32], [-4.639, 4.92, -2.32], [0.0, 4.92, -2.32], [-6.959, 3.28, -2.32], [-2.32, 3.28, -2.32], [-11.598, 3.28, -2.32], [-6.959, 1.64, 0.0], [-2.32, 1.64, 0.0], [-11.598, 1.64, 0.0], [-4.639, 0.0, 0.0], [0.0, 0.0, 0.0], [-9.278, 0.0, 0.0], [-4.639, 4.92, 2.32], [0.0, 4.92, 2.32], [-9.278, 4.92, 2.32], [-2.32, 3.28, 2.32], [-11.598, 3.28, 2.32], [-6.959, 3.28, 2.32], [-2.32, 1.64, 4.639], [-11.598, 1.64, 4.639], [-6.959, 1.64, 4.639], [0.0, 0.0, 4.639], [-9.278, 0.0, 4.639], [-4.639, 0.0, 4.639], [0.012, 5.042, 7.083], [-9.325, 5.058, 7.109], [-4.632, 4.809, 6.828], [-11.612, 3.39, 6.855], [-7.091, 3.331, 6.925], [-2.211, 3.295, 6.931], [-4.395, 0.037, 8.879], [-2.2, 1.718, 9.262], [-6.467, 1.932, 9.339], [-11.473, 2.129, 9.576], [-10.71, 5.437, 9.805], [-13.795, 6.094, 9.87], [-8.914, 1.471, 11.094], [-4.196, 2.382, 11.455], [-8.354, 4.972, 11.618], [-4.077, 5.57, 11.992], [-11.28, 4.013, 12.198], [-12.344, 0.975, 12.32], [-0.95, 5.734, 12.58], [-1.196, 2.642, 12.873], [-6.83, 2.628, 13.005], [-9.878, 6.115, 13.8], [-6.523, 6.264, 13.894], [-9.532, 2.971, 14.476], [-13.137, 4.28, 14.846], [-2.923, 4.264, 15.007], [-1.076, 0.808, 15.345], [-12.036, 1.25, 15.369], [-4.045, 1.075, 15.61], [-5.88, 4.331, 16.081], [-8.286, 0.796, 16.183], [-11.172, 5.628, 17.665], [-6.037, 2.119, 18.118], [-0.726, 5.34, 17.986], [-12.999, 2.397, 18.061], [-2.455, 2.367, 18.201], [-4.123, 5.645, 18.238], [-9.593, 2.44, 18.34], [-7.71, 5.39, 18.353], [-9.502, 0.255, 20.966], [-7.709, 3.407, 21.006], [-12.9, 0.281, 20.741], [-11.215, 3.69, 20.918], [-2.437, 0.219, 20.934], [-0.781, 3.549, 20.886], [-5.984, 0.195, 21.017], [-4.269, 3.421, 20.926], [-9.429, 2.356, 23.816], [-7.762, 5.524, 23.735], [-12.904, 2.449, 23.61], [-11.242, 5.732, 23.663], [-2.474, 2.194, 23.81], [-0.759, 5.533, 23.56], [-6.037, 2.446, 23.783], [-4.184, 5.572, 23.562]]}}], "notes_on_the_results": {"notes": ["in cells 1 and 2 the two interfaces together are rich in the semiconductor's anions, as the search could choose among a face's endings and add atoms; a real contact with fewer to draw on could have another barrier", "at electron barriers under 0.12 eV the Fermi level is inside r²SCAN's own conduction band, whose electrons may hold the barrier up", "in all of its cells the two crystals have mixed, so the interface isn't abrupt: the barrier there is that of the mixed layer found, and not of the contact's own crystal and face, and the interface energy includes the heat of that reaction, as far as this thin cell and short search let it go", "the search could add or remove atoms at the chemical potentials given, as if from a reservoir, and the interface energy includes what that gained; had the two crystals been their only source, with pure elements left over, the same cells would give −1.66 J/m², or less if those elements reacted in turn", "the calculated gap is 0.2 to 0.4 eV narrower than the measured one"]}, "run_times": ["structure search with the learned potential PET-MAD, 4 runs (79 to 125 atoms): 480 to 905 s each on 16 vCPUs (AMD EPYC).", "r²SCAN relaxation in our DFT code, 2 runs (79 to 125 atoms): 97 to 282 s each on 16 vCPUs (AMD EPYC).", "r²SCAN single point in our DFT code (79 atoms): 783 s on 16 vCPUs (Intel Xeon).", "r²SCAN single point in our DFT code (125 atoms): 105 s on 60 vCPUs (AMD EPYC)."]}